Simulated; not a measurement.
{"formula": "C11H15ClN2O3S", "space_group": "P-1", "property": "refractive index and optical absorption", "method": {"name": "r²SCAN+rVV10 by independent particles, moved to HSE06's gap, without excitons, local fields, phonons or spin–orbit coupling", "program": "dft", "known_error": "In our tests on three crystals of molecules or rare-gas atoms the refractive index was 6 to 9% too high, partly because their relaxed cells are denser than the measured ones."}, "notes": ["Local fields, which are strong in a molecule or a molecular ion, would lower the index most along its bonds, and can halve the birefringence, though they hardly changed a carbonate's.", "The onsets rest on HSE06's gap, which is too narrow in such crystals, and leave out excitons, which lower a real edge and so take back much of that error, or reverse it. In our two tests, that gap lay 0.3 and 0.4 eV above the measured edge of absorption.", "Coordinates of k are in the reciprocal axes of the conventional cell.", "The remaining notes are on the crystal's structure and ground state.", "In a crystal of molecules, the gap in r²SCAN+rVV10 was typically 35 to 45% narrower than by G₀W₀ in our tests."], "values": {"refractive_index_at_long_wavelengths": 1.73, "electronic_permittivity": 2.98, "refractive_index_at_589_nm": 1.76, "refractive_index_at_589_nm_by_polarisation": {"at 35° from b": 1.59, "at 48° from a": 1.8, "at 43° from a": 1.89}, "birefringence_at_long_wavelengths": 0.248, "birefringence_at_589_nm": 0.297, "abbe_number": 25, "onset_of_direct_absorption_at_1_per_μm_eV": 4.49, "onset_above_band_gap_eV": 0.02, "onset_of_direct_absorption_at_10_per_μm_eV": 4.49, "direct_absorption_at_589_nm_per_μm": 0, "efficiency_of_an_ideal_solar_cell_0.5_μm_thick_by_direct_absorption_percent": 0.0}, "structure": {"cell": {"a": 8.347, "b": 8.444, "c": 10.254, "alpha": 75.62, "beta": 85.82, "gamma": 62.54}, "sites": [["C", "2i", -0.0034, 0.1259, 0.0978], ["C", "2i", 0.0638, 0.4424, 0.8061], ["C", "2i", 0.1077, 0.315, 0.9316], ["C", "2i", 0.1436, 0.0195, 0.7178], ["C", "2i", 0.1727, 0.8888, 0.8559], ["C", "2i", 0.1906, 0.4931, 0.7409], ["C", "2i", 0.2796, 0.1821, 0.5408], ["C", "2i", 0.2796, 0.2427, 0.9933], ["C", "2i", 0.3101, 0.0443, 0.6743], ["C", "2i", 0.3627, 0.4166, 0.8016], ["C", "2i", 0.4053, 0.2941, 0.9278], ["H", "2i", 0.0715, 0.4963, 0.2391], ["H", "2i", 0.0304, 0.1535, 0.7198], ["H", "2i", 0.105, 0.9684, 0.6436], ["H", "2i", 0.1531, 0.6506, 0.0525], ["H", "2i", 0.1549, 0.5939, 0.6449], ["H", "2i", 0.1641, 0.3148, 0.5412], ["H", "2i", 0.2117, 0.9388, 0.931], ["H", "2i", 0.2834, 0.7519, 0.8579], ["H", "2i", 0.2531, 0.805, 0.2798], ["H", "2i", 0.3133, 0.15, 0.092], ["H", "2i", 0.3488, 0.0962, 0.7484], ["H", "2i", 0.373, 0.6837, 0.4333], ["H", "2i", 0.3984, 0.2017, 0.5113], ["H", "2i", 0.4249, 0.9127, 0.67], ["H", "2i", 0.4633, 0.7593, 0.0236], ["O", "2i", 0.1472, 0.0108, 0.1491], ["O", "2i", 0.3736, 0.515, 0.1684], ["O", "2i", 0.4377, 0.6412, 0.6174], ["N", "2i", 0.0267, 0.7294, 0.0078], ["N", "2i", 0.3271, 0.6796, 0.3453], ["S", "2i", 0.4709, 0.5226, 0.2759], ["Cl", "2i", 0.2272, 0.1097, 0.4038]], "relaxed_in": "r²SCAN+rVV10", "starting_structure": "a measured one from the Crystallography Open Database"}, "ground_state": {"method": "r²SCAN+rVV10", "program": "dft", "energy_above_hull_meV_per_atom": 202, "magnetic_order": "none"}, "notes_on_the_results": {"notes": ["Every transition is moved up by 0.78 eV, which makes the least direct gap 4.49 eV, as in HSE06. The band gap in HSE06 is 4.47 eV, and without phonons nothing is absorbed between the two.", "The transition across r²SCAN+rVV10's least direct gap, at the zone-boundary point k = (0.5, 0, −0.5), is allowed: its Kane energy 2|p|²/m is 1.96 eV, as a mean over polarisations.", "Some polarisation reaches 1 per μm at 4.49 eV, and at 5.69 eV all of them do, a spread of 1.20 eV. The first polarisation lies at 40° from a and the last at 40° from b, 86° apart.", "Up to 11 eV, the mean ε₂, smoothed by 0.1 eV, has peaks of 3.1 at 4.6 eV and 1.6 at 6.0 eV.", "The remaining notes are on the crystal's structure and ground state.", "Its volume ends 7% smaller than in the measured structure from which it began. The calculation leaves out thermal and zero-point expansion."]}, "run_times": {"this_property": ["HSE06 single point with band energies (66 atoms, 12 k-points, bands at 6 k-points): 26 s on 32 vCPUs (AMD EPYC).", "r²SCAN+rVV10 single point with independent-particle optics (66 atoms, 32 k-points, 254 bands, k·p interpolation between the k-points): 56 s on 16 vCPUs (Intel Xeon).", "r²SCAN+rVV10 single point with independent-particle optics (66 atoms, 32 k-points, 1 k-point for the optics, 98 empty bands): 33 s on 16 vCPUs (AMD EPYC).", "Together these used 38 vCPU-minutes."]}}